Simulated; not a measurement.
{"material": "amorphous Si₄₁Na₃₂Al₂₇ oxide", "family": "silicate glasses and oxynitrides", "design": {"base": "Si", "second": "Al", "second_percent": 27, "third": "Na", "third_percent": 32, "fourth": null, "fourth_percent": 0, "nitrogen": 0}, "nominal_atomic_percent": {"Al": 11.32, "Na": 13.42, "O": 58.07, "Si": 17.19}, "method": "One cell of this glass, which learned potentials quenched from the melt and DFT then relaxed. One cell's values scatter about the glass's. Springs kept the hot anions from pairing. So fast a quench leaves more disorder than a real glass has, and the composition may really crystallise or unmix. VASP then calculated the cells in r²SCAN+rVV10 at one k-point, without spin. A cell counts as relaxed if no force is over 0.15 eV/Å. A learned potential proposes how the ions follow a strain or a field, and directions in which it slides are pinned. That can leave one cell's modulus a fifth too high. The moduli are Voigt's averages, an upper bound. Neighbours are counted within 1.32 times the cation's usual distance to its three nearest anions, and their means are over the cations. The mean bond length averages each kind of bond's median. The formation energy is from the elements' crystals and molecules, whose runs had their own cutoff and k-meshes, with no correction. The electrons' responses are plain r²SCAN's. The spectrum is of independent electrons on a finer mesh, with the empty bands raised by HSE06's shift. Tauc's line is fitted where α is 30,000 to 200,000 per cm, and no gap is given where it ends well below the cells' lowest transitions. The index is at 633 nm, from ε∞ in a finite field, with that spectrum's dispersion.", "check_against_measurements": {"summary": "Against measurements on dense films and bulk glasses of oxides and oxynitrides, this method's mean error, and its root-mean-square error in a change, were: density 1% low and 5% (45 cases); Young's modulus 18% low and 21% (29 cases); index 1% high and 3% (34 cases); dielectric constant κ 3% low and 37% (76 cases); Tauc gap 13% low and 23% (31 cases, and 1 with no value). Over amorphous materials of all sorts, they were 1% high and 2% for 50 bond lengths, and 1% high and 13% for 53 coordination numbers. No formation energy or thermal conductivity was compared.", "properties": {"density": {"bar": "met", "least_change_taken_as_resolved": "12%"}, "Young's modulus": {"bar": "missed, with an error in a change of 21% (23% among films), against a bar of 11% and 64% for predicting no change", "least_change_taken_as_resolved": "26%"}, "refractive index": {"bar": "missed, with an error in a change of 4.1% among films, against a bar of 3.5% and 19% for predicting no change", "least_change_taken_as_resolved": "7%"}, "dielectric constant κ": {"bar": "missed, with an error in a change of 37% (45% among films), against a bar of 15% and 90% for predicting no change", "least_change_taken_as_resolved": "45%"}, "Tauc gap": {"bar": "missed, with an error in a change of 23%, against a bar of 9% and 39% for predicting no change", "least_change_taken_as_resolved": "26%"}, "mean bond length": {"bar": "missed, with an error in a change of 2.7% among films, against a bar of 2% and 22% for predicting no change", "least_change_taken_as_resolved": "4%"}, "mean coordination number": {"bar": "missed, with an error in a change of 13% (15% among films), against a bar of 10% and 69% for predicting no change", "least_change_taken_as_resolved": "17%"}}}, "atoms_in_the_cell": {"Al": 11, "Na": 13, "O": 57, "Si": 17}, "density_g_per_cm3": 2.314, "youngs_modulus_gpa": 41.558, "mean_coordination": 4.268, "mean_bond_length_angstrom": 1.947, "formation_energy_ev_per_atom": -2.861, "bulk_modulus_gpa": 28.494, "shear_modulus_gpa": 16.532, "failures": [], "structure_from_the_learned_potential": {"cubic_cell_side_angstrom": 11.287, "positions_angstrom": {"Al": [[10.935, 10.8, 6.048], [0.071, 7.405, 10.891], [7.081, 0.723, 1.118], [4.437, 8.032, 9.124], [5.541, 10.845, 7.795], [1.044, 10.136, 0.424], [2.345, 1.246, 10.708], [3.64, 5.761, 2.63], [4.164, 4.902, 5.325], [9.522, 2.412, 1.729], [6.383, 1.553, 3.912]], "Na": [[8.011, 5.553, 0.543], [9.758, 11.029, 10.856], [0.21, 4.071, 3.449], [1.134, 9.678, 8.631], [6.568, 2.668, 7.125], [10.065, 9.56, 2.757], [6.961, 6.858, 4.081], [4.452, 4.875, 10.082], [4.09, 0.841, 2.029], [2.894, 1.709, 7.324], [5.558, 3.779, 1.46], [3.109, 8.218, 5.977], [5.273, 9.971, 11.133]], "O": [[6.976, 0.132, 6.895], [11.188, 2.283, 2.205], [8.357, 9.359, 6.005], [9.312, 5.281, 7.444], [1.203, 3.663, 7.431], [9.483, 0.444, 5.964], [2.177, 1.595, 1.131], [10.698, 9.444, 7.133], [1.745, 6.914, 0.426], [5.348, 9.468, 8.843], [1.836, 5.538, 2.697], [3.806, 7.436, 2.173], [2.148, 5.302, 9.235], [10.329, 6.081, 0.015], [8.797, 0.924, 1.203], [8.561, 5.118, 4.859], [5.501, 9.567, 4.185], [1.224, 11.216, 10.336], [6.568, 0.594, 10.74], [4.942, 6.457, 8.58], [2.125, 2.601, 9.591], [7.448, 11.268, 4.27], [4.402, 10.475, 6.5], [7.758, 5.778, 9.658], [6.446, 10.504, 1.86], [11.034, 9.005, 0.113], [2.471, 4.462, 5.352], [11.078, 4.055, 9.576], [1.45, 6.314, 6.939], [6.916, 3.011, 4.686], [1.739, 1.032, 3.623], [9.866, 7.228, 5.776], [2.555, 9.411, 0.876], [2.806, 7.978, 8.383], [4.838, 0.853, 4.429], [4.598, 4.859, 3.676], [5.163, 1.145, 8.501], [8.852, 7.782, 8.149], [1.298, 0.245, 6.203], [7.192, 4.951, 2.643], [9.044, 3.131, 3.221], [5.061, 4.374, 6.798], [0.364, 11.035, 1.746], [4.61, 6.584, 5.882], [9.514, 3.617, 0.433], [5.401, 2.994, 10.519], [3.998, 0.69, 10.763], [6.243, 1.808, 2.207], [7.023, 6.279, 7.056], [0.841, 4.322, 0.533], [0.479, 7.378, 9.211], [0.231, 10.2, 4.463], [3.498, 5.007, 0.946], [2.965, 10.19, 4.455], [4.189, 7.847, 10.856], [11.101, 4.876, 5.51], [7.935, 8.75, 3.233]], "Si": [[4.493, 10.634, 4.909], [8.199, 6.245, 8.251], [1.751, 6.744, 8.486], [1.01, 1.171, 2.148], [5.306, 1.474, 10.124], [10.658, 4.51, 11.083], [1.246, 4.827, 6.289], [6.865, 9.878, 3.291], [9.674, 5.607, 5.906], [5.446, 5.949, 7.15], [9.454, 8.437, 6.804], [7.858, 4.055, 3.776], [3.153, 7.935, 0.791], [1.597, 11.063, 4.636], [8.081, 10.957, 5.846], [1.917, 5.342, 1.095], [1.308, 3.862, 9.045]]}}, "structure_relaxed_by_dft": {"cubic_cell_side_angstrom": 11.252, "positions_angstrom": {"Al": [[10.919, 10.777, 6.016], [0.052, 7.393, 10.865], [7.073, 0.725, 1.101], [4.42, 8.005, 9.109], [5.528, 10.795, 7.759], [1.025, 10.123, 0.436], [2.36, 1.236, 10.667], [3.623, 5.738, 2.633], [4.151, 4.874, 5.315], [9.508, 2.398, 1.765], [6.342, 1.547, 3.885]], "Na": [[7.996, 5.553, 0.569], [9.775, 11.077, 10.778], [0.13, 4.152, 3.4], [1.118, 9.649, 8.618], [6.533, 2.624, 7.125], [10.056, 9.567, 2.698], [6.897, 6.856, 4.059], [4.387, 4.815, 10.031], [4.083, 0.713, 1.987], [2.892, 1.71, 7.299], [5.519, 3.774, 1.436], [3.059, 8.195, 6.006], [5.357, 9.899, 11.075]], "O": [[6.951, 0.147, 6.859], [11.178, 2.316, 2.237], [8.322, 9.336, 5.976], [9.292, 5.28, 7.445], [1.19, 3.646, 7.401], [9.464, 0.456, 5.935], [2.198, 1.617, 1.116], [10.67, 9.428, 7.106], [1.734, 6.912, 0.418], [5.362, 9.42, 8.81], [1.817, 5.528, 2.68], [3.794, 7.414, 2.183], [2.124, 5.284, 9.217], [10.291, 6.058, 0.027], [8.787, 0.911, 1.229], [8.501, 5.115, 4.866], [5.513, 9.492, 4.158], [1.216, 11.188, 10.303], [6.581, 0.588, 10.68], [4.904, 6.418, 8.581], [2.134, 2.586, 9.549], [7.427, 11.23, 4.236], [4.399, 10.389, 6.468], [7.741, 5.775, 9.66], [6.415, 10.472, 1.839], [10.984, 8.992, 0.123], [2.457, 4.444, 5.317], [11.021, 4.01, 9.543], [1.439, 6.292, 6.917], [6.868, 2.996, 4.682], [1.788, 1.019, 3.605], [9.841, 7.213, 5.758], [2.526, 9.407, 0.928], [2.785, 7.957, 8.378], [4.822, 0.803, 4.389], [4.593, 4.834, 3.667], [5.13, 1.126, 8.456], [8.81, 7.776, 8.126], [1.325, 0.236, 6.174], [7.158, 4.947, 2.64], [9.016, 3.131, 3.243], [5.033, 4.34, 6.794], [0.358, 11.048, 1.738], [4.581, 6.557, 5.877], [9.483, 3.591, 0.459], [5.379, 2.971, 10.479], [4.004, 0.642, 10.729], [6.224, 1.807, 2.181], [6.992, 6.26, 7.055], [0.849, 4.307, 0.506], [0.443, 7.353, 9.181], [0.228, 10.172, 4.428], [3.497, 5.003, 0.938], [2.96, 10.1, 4.419], [4.171, 7.864, 10.841], [11.051, 4.859, 5.484], [7.948, 8.721, 3.186]], "Si": [[4.486, 10.548, 4.877], [8.172, 6.237, 8.246], [1.727, 6.724, 8.468], [1.038, 1.205, 2.149], [5.296, 1.448, 10.08], [10.613, 4.485, 11.05], [1.234, 4.806, 6.256], [6.865, 9.84, 3.261], [9.632, 5.595, 5.898], [5.417, 5.92, 7.149], [9.425, 8.422, 6.78], [7.813, 4.048, 3.781], [3.136, 7.936, 0.813], [1.614, 11.009, 4.604], [8.061, 10.937, 5.81], [1.912, 5.334, 1.075], [1.295, 3.84, 9.016]]}}, "run_times": ["melt and quench on the learned potential PET-MAD-S 1.6 (with VASP's single points, to correct its pressure), 6 runs (98 to 102 atoms): 5,783 to 8,657 s each on 4 vCPUs (AMD EPYC).", "r²SCAN+rVV10 relaxation in VASP, 6 runs (98 to 102 atoms): 360 to 1,226 s each on 16 vCPUs (AMD EPYC, Intel Xeon).", "r²SCAN response to a field in VASP, 4 runs (98 to 102 atoms): 1,156 to 1,472 s each on 16 vCPUs (AMD EPYC).", "r²SCAN+rVV10 force constants in VASP, 4 runs (98 to 102 atoms): 811 to 1,302 s each on 16 vCPUs (AMD EPYC).", "r²SCAN+rVV10 elastic constants in VASP, 6 runs (98 to 102 atoms): 1,488 to 2,613 s each on 16 vCPUs (AMD EPYC, Intel Xeon).", "HSE06 levels in VASP, 4 runs (98 to 102 atoms): 139 to 195 s each on 16 vCPUs (AMD EPYC, Intel Xeon).", "r²SCAN optical spectrum in VASP, 4 runs (98 to 102 atoms): 552 to 976 s each on 16 vCPUs (AMD EPYC, Intel Xeon)."]}